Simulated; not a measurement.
{"formula": "ScPtGaGe", "space_group": "C2/m", "property": "electric field gradients and quadrupole couplings", "method": {"name": "r²SCAN", "program": "dft", "known_error": "These runs use's own PAW data, which differ from the ground state's."}, "notes": ["The gradients are for atoms at rest. Vzz is the tensor's principal value of largest size. A coupling is the size of eQVzz/h, for the isotope's tabulated quadrupole moment Q (Stone, IAEA, INDC(NDS)-0833, 2021).", "Spin–orbit coupling is left out, which can move the gradients at and beside Pt. In our tests it moved some heavy elements' by next to nothing, and Bi's in Bi₂Se₃ by over half.", "We haven't compared a gradient at Pt with measurement, so the known error doesn't cover it."], "caution": "Some of these results are doubtful; see the notes after them.", "values": {"sites": {"Sc": {"Vzz_1e21_V_per_m2": 1.82, "asymmetry": 0.97, "isotope": "45Sc", "quadrupole_coupling_size_MHz": 9.69, "highest_NQR_line_MHz": 1.87}, "Pt": {"Vzz_1e21_V_per_m2": 9.73, "asymmetry": 0.36, "Vzz_axis": "at 30° to its shortest bond (to Ge)"}, "Ga": {"Vzz_1e21_V_per_m2": 2.48, "asymmetry": 0.95, "isotope": "69Ga", "quadrupole_coupling_size_MHz": 10.3, "highest_NQR_line_MHz": 5.86}, "Ge": {"Vzz_1e21_V_per_m2": 5.86, "asymmetry": 0.65, "isotope": "73Ge", "quadrupole_coupling_size_MHz": 27.8, "highest_NQR_line_MHz": 4.47}}}, "structure": {"cell": {"a": 9.857, "b": 4.218, "c": 6.524, "beta": 91.42}, "sites": [["Sc", "4i", 0.0832, 0, 0.2476], ["Pt", "4i", 0.201, 0, 0.7412], ["Ga", "4i", 0.372, 0, 0.0447], ["Ge", "4i", 0.3755, 0, 0.4552]], "relaxed_in": "r²SCAN", "starting_structure": "a calculated one from the Open Quantum Materials Database"}, "ground_state": {"method": "r²SCAN", "program": "dft", "energy_above_hull_meV_per_atom": 68, "magnetic_order": "none"}, "notes_on_the_results": {"notes": ["By Löwdin's projections in the DFT code, Pt's d orbitals hold 8.96 electrons, and dxy + dx²−y² − (dxz + dyz)/2 − dz² is +0.03, with z along the axis of Vzz. These counts move charge from anions to cations, so they compare only between sites with like neighbours, and to about 0.03 electron. A positive imbalance makes Vzz more positive, but uneven p orbitals, which aren't counted, often outweigh it.", "The gradient at Pt is what is left of large parts that cancel.", "At Sc, Ga and Ge, a coarser mesh of k-points may change the gradient by up to a quarter, or by 0.04 × 10²¹ V/m² where it is small.", "Where the asymmetry is near 1, Vzz's sign and axis say little."]}, "run_times": {"this_property": ["r²SCAN single point with electric field gradients (8 atoms, 3,000 k-points): 34 s on 16 vCPUs (Intel Xeon).", "r²SCAN single point with electric field gradients on a coarser k-mesh as a check (8 atoms, 1,350 k-points): 73 s on 4 vCPUs (Intel Xeon).", "r²SCAN single point (8 atoms, 648 k-points): 14 s on 16 vCPUs (AMD EPYC).", "Together these used 18 vCPU-minutes."]}}